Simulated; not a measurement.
{"formula": "FeUCl6", "space_group": "C2/m", "property": "band gap", "method": {"name": "HSE06, without phonons or spin–orbit coupling", "program": "dft", "known_error": "We have no test on such magnets, and in our tests on four magnetic dioxides of actinides HSE06 missed the measured gap by 0.3 eV on average."}, "notes": ["Excitations within a partly filled d shell can absorb light far below this gap.", "Spin–orbit coupling, which is left out, splits a partly filled f shell, and may change this gap markedly.", "Coordinates of k are in the reciprocal axes of the conventional cell.", "The remaining notes are on the crystal's structure and ground state.", "A partly filled 5f shell has several states in r²SCAN, and a calculation can end in one that is up to 0.1 eV per atom above the lowest, with another gap and another ranking of the magnetic orders. In our tests against measurement, r²SCAN bound uranium's fluorides and chlorides too strongly, by 0.06 to 0.24 eV per atom, and most at its highest valences.", "The ground state's moments on uranium are the spins alone, without the orbital moments that spin–orbit coupling brings. The real moments on uranium, and their order, may be quite different, or they may vanish.", "r²SCAN puts the filled 5f levels of uranium too high and the empty ones too low, so the real gap may be much wider than r²SCAN's, as it was by 1.5 to 2 eV in our tests of three dioxides.", "r²SCAN+U+rVV10 can choose the wrong magnetic order, or give one to a crystal that really has none."], "caution": "The crystal's structure or ground state is in some doubt; see the notes after the results.", "values": {"band_gap_eV": 3.13, "gap_type": "direct", "valence_top_at": "zone-boundary point k = (0, 0, 0.5)", "conduction_bottom_at": "zone-boundary point k = (0, 0, 0.5)", "least_direct_gap_eV": 3.13, "band_gap_with_spin_orbit_eV": null, "sizes_of_the_largest_moments_within_atomic_spheres_μB": {"Fe": 3.62, "U": 1.87}}, "structure": {"cell": {"a": 6.29, "b": 11.017, "c": 6.304, "beta": 108.02}, "sites": [["Fe", "2a", 0, 0, 0], ["U", "2d", 0, 0.5, 0.5], ["Cl", "4i", 0.2412, 0, 0.7614], ["Cl", "8j", 0.2383, 0.1609, 0.2406]], "relaxed_in": "r²SCAN+U+rVV10 (U = 2.5 eV on Fe)", "starting_structure": "a calculated one from the Alexandria database"}, "ground_state": {"method": "r²SCAN+U+rVV10", "program": "dft", "energy_above_hull_meV_per_atom": 56, "band_gap_eV": 0.97, "band_gap_with_spin_orbit_eV": 0.9, "magnetic_order": "ferrimagnetic", "kind_of_order_is_decided_in_this_method": false}, "notes_on_the_results": {"notes": ["Both edges belong to the minority spin.", "The valence bands are as high at the zone-boundary point k = (0.5, 0.5, 0), to within 0.01 eV.", "HSE06 with spin–orbit coupling isn't set up here for magnets. The change that the coupling makes in r²SCAN+U+rVV10 would leave a gap of 3.06 eV, but what it does to this partly filled shell there needn't hold in HSE06.", "The remaining notes are on the crystal's structure and ground state.", "The magnetic order is undecided, since the lowest states are too close to rank with confidence."]}, "run_times": {"this_property": ["HSE06 single point with band energies, 2 runs (8 atoms, 36 k-points, bands at 3 k-points, spin-polarised): 3.3 to 7.1 min each on 16 vCPUs (Intel Xeon).", "PBEsol+U single point, 2 runs (8 atoms, 18 k-points, spin-polarised): 13 s to 1.7 min each on 4 vCPUs (Intel Xeon).", "PBEsol+U search for the lowest filling of the orbitals (8 atoms, 18 k-points, spin-polarised, light settings): 2.0 min on 4 vCPUs (Intel Xeon).", "Together these used 3.0 vCPU-hours."]}}